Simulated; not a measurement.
{"formula": "KTlCeBr6", "space_group": "P4_2nm", "property": "Bader charges", "method": {"name": "r²SCAN+rVV10, with Bader's analysis of the density", "program": "our DFT code", "known_error": "In our tests on over 100 crystals, our DFT code's and VASP's mean charges of an element differed by 0.01 e in the median, and by about 0.3 e at most, in perchlorates, where our DFT code's match a calculation with all the electrons."}, "notes": ["A Bader charge is not an oxidation state: in a salt it's usually smaller, and in an alloy it also counts how the atoms share the space.", "Our own script averages the atoms' charges, and gives any maximum of the density on a bond between two like atoms of a non-metal or metalloid to those atoms.", "The values leave out spin–orbit coupling.", "The remaining notes are on the crystal's structure and ground state.", "r²SCAN leaves the 4f electron of trivalent Ce at the Fermi level, which can make an insulator a metal. A partly filled 4f shell has several states in r²SCAN, and a calculation can end in one that is up to 0.1 eV per atom above the lowest.", "Without spin–orbit coupling, the gap in r²SCAN+rVV10 of a halide of Tl or Pb is typically about 10% too narrow."], "caution": "The crystal's structure or ground state is in some doubt; see the notes after the results.", "values": {"mean_charges_e": {"K": 0.85, "Tl": 0.73, "Ce": 2.06, "Br": -0.61}, "mean_basin_volumes_Å3": {"K": 22.1, "Tl": 32.4, "Ce": 18.8, "Br": 43.6}}, "structure": {"cell": {"a": 7.196, "c": 13.934}, "sites": [["K", "2a", 0, 0, 0], ["Tl", "2a", 0, 0, 0.3323], ["Ce", "2a", 0, 0, 0.6656], ["Br", "4c", 0.1873, 0.1873, 0.5195], ["Br", "4c", 0.1877, 0.1877, 0.8113], ["Br", "4c", 0.2262, 0.2262, 0.1654]], "relaxed_in": "r²SCAN+rVV10", "starting_structure": "a calculated one from the Alexandria database"}, "ground_state": {"method": "r²SCAN+rVV10", "program": "our DFT code", "energy_above_hull_meV_per_atom": 63, "magnetic_order": "none"}, "notes_on_the_results": {"notes": ["The basins leave out 7% of the cell, where the density is under 0.001 electrons per bohr³.", "The remaining notes are on the crystal's structure and ground state.", "Its Ce comes out tetravalent, with no moment, which is doubtful in a compound without N, O, F or Cl: in our tests Ce was trivalent in all 30 such compounds that had a gap and a measured structure, though most of their formulas ask for that. So the real crystal, if it exists, may have moments on Ce, and then a narrower gap or none, whatever the method's usual error."]}, "run_times": {"this_property": ["Our DFT code, r²SCAN+rVV10 single point with Bader charges (18 atoms, 64 k-points): 1.7 min on 4 vCPUs (Intel Xeon)."]}}